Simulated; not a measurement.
{"formula": "Mg8AgZn2", "space_group": "Immm", "property": "relaxed structure and formation energy", "method": {"name": "r²SCAN", "program": "dft", "known_error": "On alloys and other crystals with few anions or none in our tests, it missed measured formation enthalpies by 0.05 eV per atom and volumes by 1.5% on average. Its competing phases and elements may have used any of our builds. Put on one zero, their energies agreed within 0.13 meV per atom in nine of ten, but about one magnetic run in fifty ended in another state."}, "notes": ["A learned potential took the relaxation's first steps, and DFT finished it. No distortion of lower symmetry was looked for, except any that an order of spins or orbitals brings, so the crystal may be unstable against one.", "The hull is built from a list of measured and predicted phases of these elements, in the same method. Most of those were relaxed by a learned potential and then loosely by DFT, which in a few left the potential's cell as it was.", "In our tests the cohesive energies of 22 transition metals missed by 0.4 eV per atom on average, and a compound carries its elements' errors in proportion.", "The states at the Fermi level are averaged over about 0.1 eV.", "A label such as Mg1 counts that element's sites, in the structure's order.", "The formation energy is relative to hcp Mg, fcc Ag and hcp Zn.", "Our list of phases has no other structure of this formula, so none was compared."], "values": {"formation_energy_eV_per_atom": -0.06, "energy_above_hull_meV_per_atom": 35, "cohesive_energy_eV_per_atom": 1.83, "band_gap_eV": 0.0, "states_at_fermi_level_per_eV_per_atom": 0.3, "unenhanced_sommerfeld_coefficient_mJ_per_K2_per_mol_of_atoms": 0.7, "density_g_per_cm3": 3.29, "volume_Å3_per_atom": 19.87, "magnetic_order": "none", "dimensions_of_bonding": 3, "is_polar": false, "nearest_neighbours_Å": {"Mg–Zn": 2.81, "Mg–Ag": 2.88, "Mg–Mg": 2.97}, "neighbours": {"Mg1": "2 Zn at 2.90 Å, 7 Mg (3 at 2.97 and 4 at 3.09 Å) and 2 Ag at 3.10 Å", "Mg2": "8 Mg (2 at 2.97, 2 at 2.98 and 4 at 3.02 Å), 2 Ag at 3.10 Å and 2 Zn at 3.10 Å [cuboctahedron]", "Mg3": "3 Zn (2 at 2.81 and 1 at 2.91 Å), 1 Ag at 2.88 Å and 6 Mg at 2.98 to 3.20 Å", "Ag": "12 Mg (4 at 2.88 and 8 at 3.10 Å) [cuboctahedron]", "Zn": "10 Mg at 2.81 to 3.10 Å"}, "lowest_mixture_of_other_formulas": [{"formula": "Mg26Ag7", "space_group": "Fm-3", "share_of_atoms": 0.429, "formation_energy_eV_per_atom": -0.117, "structure_is_from": "the Materials Project"}, {"formula": "Mg", "share_of_atoms": 0.299}, {"formula": "MgZn2", "space_group": "P6_3/mmc", "share_of_atoms": 0.273, "formation_energy_eV_per_atom": -0.165, "structure_is_from": "the Materials Project"}], "energy_above_that_mixture_meV_per_atom": 35}, "structure": {"cell": {"a": 4.55, "b": 7.172, "c": 13.397}, "sites": [["Mg", "4g", 0, 0.2929, 0], ["Mg", "4i", 0, 0, 0.1567], ["Mg", "8l", 0, 0.2231, 0.3442], ["Ag", "2b", 0, 0.5, 0.5], ["Zn", "4j", 0.5, 0, 0.3142]], "relaxed_in": "r²SCAN", "before_relaxation": {"source": "a calculated one from the Alexandria database", "space_group": "Immm", "cell": {"a": 4.562, "b": 7.382, "c": 13.268}, "sites": [["Mg", "4g", 0, 0.2993, 0], ["Mg", "4i", 0, 0, 0.1527], ["Mg", "8l", 0, 0.2194, 0.3436], ["Ag", "2b", 0, 0.5, 0.5], ["Zn", "4j", 0.5, 0, 0.3101]]}}, "notes_on_the_results": {"notes": ["No moments survive from a start with parallel spins."]}, "run_times": {"relaxation_and_ground_state": ["The learned potential PET-MAD, first guess at the structure, which DFT may not use (11 atoms): 19 s on 4 vCPUs (AMD EPYC).", "r²SCAN single point, 4 runs (11 atoms): from 11 s (48 k-points, spin-polarised) to 26 s (432 k-points) on 4 vCPUs (Intel Xeon), summing to 67 s.", "r²SCAN relaxation, 2 runs (11 atoms, 6 steps): 7 s (192 k-points) and 12 s (432 k-points) on 16 vCPUs (AMD EPYC).", "r²SCAN single point with band energies (11 atoms, 192 k-points, bands at 175 k-points): 12 s on 16 vCPUs (Intel Xeon).", "Together these used 14 vCPU-minutes."]}}